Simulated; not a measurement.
{"material": "In₀.₃₁₂₅Al₀.₆₈₇₅N/Al₀.₉₃₇₅Ga₀.₀₆₂₅N on GaN(0001)", "family": "junctions of wurtzite nitrides and oxides", "design": {"substrate": "GaN", "face": "0001", "first": "In0.3125Al0.6875N", "second": "Al0.9375Ga0.0625N"}, "junction": "In₀.₃₁₂₅Al₀.₆₈₇₅N/Al₀.₉₃₇₅Ga₀.₀₆₂₅N on GaN(0001)", "substrate": "GaN", "face": "0001", "method": "VASP 6.6.1, with our DFT code for larger cells. Each layer is strained to the substrate's lattice and relaxed in r²SCAN+rVV10. Its band edges are HSE06's, plus the shift that spin–orbit coupling gives the valence edge in r²SCAN. A superlattice of the two, relaxed in r²SCAN, lines them up. An alloy's conduction edge is the centre of its lowest unfolded valley. For the first layer, our DFT code then relaxed the small cell and several random ones of 256 atoms in r²SCAN+rVV10, under the same strain, and calculated their levels in HSE06. The random cells' mean edges take the place of the small cell's. They are lined up with that cell by the mean potential at their atoms. The two programs' energies are matched at the small cell's highest filled and lowest empty levels, and our DFT code's unfolded weights are scaled to match VASP's in the small cell. The superlattice, the spin–orbit shift and the structures that are shown are the small cell's.", "check_against_measurements": {"summary": "Against ten measured wurtzite junctions, all with GaN or ZnO as one side, changes in the barrier for holes were worse than predicting none. That comes from ScAlN on GaN, which missed a second-hand value (Jin et al., 2020, as quoted by Lonergan et al., 2026) by 0.79 eV. Our DFT code gives the same barrier within 0.01, and the cause is unchecked. Scandium was left out of these rules after that was seen. The other nine missed by 0.07 on average, where their measured barriers average only 0.11 and none is over 0.25, so they miss the bar too. Of four barriers for electrons, two came out at about half the measured value, and one at over twice it. Larger barriers are unchecked, and the gaps weren't scored.", "properties": {"barrier for electrons": {"bar": "missed, with only four measured junctions against the six needed, which were 0.18 eV off on barriers that average 0.33", "least_change_taken_as_resolved": "0.35 eV"}, "barrier for holes": {"bar": "missed, with an error in a change of 0.25 eV, or 0.09 without one junction with scandium, where predicting no change has 0.17 and the bar is half of that", "least_change_taken_as_resolved": "0.35 eV"}}, "failed": {"barrier for holes, counting one junction with scandium, which was then left out of the family": "an error in a change of 0.25 eV, against a bar of 0.09 and 0.17 for predicting no change"}}, "limits": "The atoms are at rest and the interfaces abrupt. Each layer is taken as coherent and uniform, whether or not it could be grown so. This method's gaps are mostly too small, by up to about 0.3 eV in cubic III–V compounds, 0.5 in cubic II–VI ones and 0.9 in ZnO, so it can close a narrow gap that is really open. On this polar face the layers' polarisation gives them fields. The barriers are the steps at the interfaces, without those. In the first layer, the small cell lines indium up in a chain, which tends to lift and split its top valence levels. That is why the edges are from larger cells. The splitting and the structures that are shown, the superlattice's too, have the chain, and aren't the random alloy's. The random cells' standard errors are only from the scatter between them, and their edges aren't known to have converged with their size. In the first layer, the highest level of some random cells is a tail state with little of Γ's weight, and their band itself lies lower. The alloy of the second layer has only its small cell. An alloy's small cell can split its top valence bands without any strain, which lifts its valence edge. The small cell also mixes the valleys, so the conduction edge can lie 0.3 eV or more above the cell's lowest level, and is then uncertain by about 0.1. The line-up is the mean over two cuts of the alloy's cell, of which the first is shown. The check against measurements was made without the larger cells, so it doesn't test that step.", "definition": "A barrier is the step in energy that a carrier meets in passing from the first layer into the second, as the mean of the superlattice's two interfaces. For electrons it is the second layer's conduction edge less the first's, and for holes the first layer's valence edge less the second's.", "barriers_eV": {"HSE06": {"electrons": 1.484, "holes": 0.244}, "HSE06 with spin–orbit coupling": {"electrons": 1.484, "holes": 0.242}}, "alignment_as_calculated": "of type I, with both carriers in the first layer, though its smaller barrier is near enough to zero for the method's error to change the type", "fields_along_0001_in_the_superlattices_layers_MV_per_cm": [-6.0, 7.2], "first_layer": {"material": "In0.3125Al0.6875N", "cell": "one special quasirandom structure of 32 atoms, and 12 random cells of 256 for its edges", "unstrained_a_by_Vegards_law_A": 3.24, "mean_strain_in_plane_percent": -1.79, "strain_along_growth_axis_percent": 1.56, "mean_tensile_stress_in_plane_GPa": -6.6, "mean_bond_lengths_A": {"Al–N": 1.904, "In–N": 2.098}, "band_gap_eV": {"HSE06": 3.202, "HSE06 with spin–orbit coupling": 3.204}, "standard_errors_of_the_random_cells_mean_eV": {"valence_edge": 0.03, "conduction_edge": 0.014, "gap": 0.041}, "small_cells_HSE06_valleys_above_its_own_conduction_edge_eV": {"Γ": [0.0], "U": [1.99, 1.97, 1.98], "K": [2.48], "M": [2.93, 2.83, 2.87]}, "small_cells_r2SCAN_splitting_of_top_two_valence_bands_by_strain_and_its_low_symmetry_eV": 0.048, "small_cells_own_highest_level_above_the_valence_edge_eV": 0.285, "structure_before_relaxing": {"cell_A": [[6.364, 0.0, 0.0], [-3.182, 5.511, 0.0], [0.0, 0.0, 10.517]], "symbols": ["In", "N", "Al", "N", "In", "N", "Al", "N", "In", "N", "Al", "N", "Al", "N", "Al", "N", "Al", "N", "In", "N", "Al", "N", "Al", "N", "In", "N", "Al", "N", "Al", "N", "Al", "N"], "positions_A": [[0.0, 1.837, 1.315], [0.0, 1.837, 3.287], [1.591, 0.919, 3.944], [1.591, 0.919, 0.657], [0.0, 1.837, 6.573], [0.0, 1.837, 8.545], [1.591, 0.919, 9.203], [1.591, 0.919, 5.916], [-1.591, 4.593, 1.315], [-1.591, 4.593, 3.287], [0.0, 3.674, 3.944], [0.0, 3.674, 0.657], [-1.591, 4.593, 6.573], [-1.591, 4.593, 8.545], [0.0, 3.674, 9.203], [0.0, 3.674, 5.916], [3.182, 1.837, 1.315], [3.182, 1.837, 3.287], [4.773, 0.919, 3.944], [4.773, 0.919, 0.657], [3.182, 1.837, 6.573], [3.182, 1.837, 8.545], [4.773, 0.919, 9.203], [4.773, 0.919, 5.916], [1.591, 4.593, 1.315], [1.591, 4.593, 3.287], [3.182, 3.674, 3.944], [3.182, 3.674, 0.657], [1.591, 4.593, 6.573], [1.591, 4.593, 8.545], [3.182, 3.674, 9.203], [3.182, 3.674, 5.916]]}, "structure_after_relaxing": {"cell_A": [[6.364, 0.0, 0.0], [-3.182, 5.511, 0.0], [0.0, 0.0, 10.566]], "symbols": ["In", "N", "Al", "N", "In", "N", "Al", "N", "In", "N", "Al", "N", "Al", "N", "Al", "N", "Al", "N", "In", "N", "Al", "N", "Al", "N", "In", "N", "Al", "N", "Al", "N", "Al", "N"], "positions_A": [[0.009, 1.85, 1.301], [0.125, 1.922, 3.47], [1.629, 0.939, 4.003], [1.72, 0.966, 0.509], [0.05, 1.833, 6.659], [-0.001, 1.821, 8.774], [1.614, 0.907, 9.206], [1.754, 0.856, 5.891], [-1.614, 4.586, 1.371], [-1.599, 4.587, 3.526], [0.012, 3.693, 4.078], [-0.025, 3.708, 0.419], [-1.575, 4.604, 6.581], [-1.602, 4.602, 8.51], [-0.013, 3.692, 9.158], [0.016, 3.816, 5.956], [3.161, 1.853, 1.224], [3.048, 1.931, 3.179], [4.719, 0.939, 4.03], [4.633, 0.986, 0.528], [3.177, 1.831, 6.654], [3.162, 1.834, 8.541], [4.733, 0.914, 9.197], [4.655, 0.846, 6.135], [1.605, 4.571, 1.31], [1.595, 4.445, 3.44], [3.168, 3.646, 4.045], [3.195, 3.531, 0.451], [1.594, 4.579, 6.652], [1.594, 4.582, 8.562], [3.185, 3.658, 9.139], [3.186, 3.655, 5.988]]}}, "second_layer": {"material": "Al0.9375Ga0.0625N", "cell": "one special quasirandom structure of 32 atoms", "unstrained_a_by_Vegards_law_A": 3.107, "mean_strain_in_plane_percent": 2.41, "strain_along_growth_axis_percent": -1.36, "mean_tensile_stress_in_plane_GPa": 10.8, "mean_bond_lengths_A": {"Al–N": 1.912, "Ga–N": 1.963}, "band_gap_eV": {"HSE06": 4.93, "HSE06 with spin–orbit coupling": 4.93}, "HSE06_valleys_above_conduction_edge_eV": {"Γ": [0.0], "U": [1.12, 1.12, 1.12], "K": [1.41], "M": [1.65, 1.65, 1.65]}, "r2SCAN_splitting_of_top_two_valence_bands_by_strain_and_the_cells_low_symmetry_eV": 0.452, "structure_before_relaxing": {"cell_A": [[6.364, 0.0, 0.0], [-3.182, 5.511, 0.0], [0.0, 0.0, 9.824]], "symbols": ["Al", "N", "Al", "N", "Al", "N", "Al", "N", "Al", "N", "Al", "N", "Al", "N", "Al", "N", "Al", "N", "Al", "N", "Al", "N", "Al", "N", "Al", "N", "Al", "N", "Al", "N", "Ga", "N"], "positions_A": [[0.0, 1.837, 1.228], [0.0, 1.837, 3.07], [1.591, 0.919, 3.684], [1.591, 0.919, 0.614], [0.0, 1.837, 6.14], [0.0, 1.837, 7.982], [1.591, 0.919, 8.596], [1.591, 0.919, 5.526], [-1.591, 4.593, 1.228], [-1.591, 4.593, 3.07], [0.0, 3.674, 3.684], [0.0, 3.674, 0.614], [-1.591, 4.593, 6.14], [-1.591, 4.593, 7.982], [0.0, 3.674, 8.596], [0.0, 3.674, 5.526], [3.182, 1.837, 1.228], [3.182, 1.837, 3.07], [4.773, 0.919, 3.684], [4.773, 0.919, 0.614], [3.182, 1.837, 6.14], [3.182, 1.837, 7.982], [4.773, 0.919, 8.596], [4.773, 0.919, 5.526], [1.591, 4.593, 1.228], [1.591, 4.593, 3.07], [3.182, 3.674, 3.684], [3.182, 3.674, 0.614], [1.591, 4.593, 6.14], [1.591, 4.593, 7.982], [3.182, 3.674, 8.596], [3.182, 3.674, 5.526]]}, "structure_after_relaxing": {"cell_A": [[6.364, 0.0, 0.0], [-3.182, 5.511, 0.0], [0.0, 0.0, 9.831]], "symbols": ["Al", "N", "Al", "N", "Al", "N", "Al", "N", "Al", "N", "Al", "N", "Al", "N", "Al", "N", "Al", "N", "Al", "N", "Al", "N", "Al", "N", "Al", "N", "Al", "N", "Al", "N", "Ga", "N"], "positions_A": [[0.0, 1.837, 1.197], [0.0, 1.837, 3.101], [1.589, 0.92, 3.656], [1.591, 0.918, 0.647], [0.0, 1.837, 6.111], [0.0, 1.837, 8.022], [1.591, 0.919, 8.57], [1.588, 0.92, 5.556], [-1.586, 4.596, 1.208], [-1.588, 4.595, 3.11], [0.0, 3.672, 3.656], [0.0, 3.675, 0.647], [-1.589, 4.594, 6.1], [-1.556, 4.613, 8.0], [-0.0, 3.674, 8.57], [0.0, 3.671, 5.556], [3.182, 1.831, 1.208], [3.182, 1.833, 3.11], [4.775, 0.92, 3.656], [4.773, 0.918, 0.647], [3.182, 1.835, 6.1], [3.182, 1.796, 8.0], [4.773, 0.919, 8.57], [4.776, 0.92, 5.556], [1.586, 4.596, 1.208], [1.588, 4.595, 3.11], [3.182, 3.674, 3.651], [3.182, 3.674, 0.704], [1.589, 4.594, 6.1], [1.556, 4.613, 8.0], [3.182, 3.674, 8.572], [3.182, 3.674, 5.557]]}}, "superlattice_before_relaxing": {"cell_A": [[6.364, 0.0, 0.0], [-3.182, 5.511, 0.0], [0.0, 0.0, 30.595]], "symbols": ["In", "N", "Al", "N", "In", "N", "Al", "N", "In", "N", "Al", "N", "Al", "N", "Al", "N", "Al", "N", "In", "N", "Al", "N", "Al", "N", "In", "N", "Al", "N", "Al", "N", "Al", "N", "In", "N", "Al", "N", "In", "N", "Al", "N", "Al", "N", "In", "N", "In", "N", "Al", "N", "Al", "N", "Al", "N", "Al", "N", "Al", "N", "Al", "N", "Al", "N", "Al", "N", "Al", "N", "Al", "N", "Al", "N", "Al", "N", "Al", "N", "Al", "N", "Al", "N", "Al", "N", "Ga", "N", "Al", "N", "Al", "N", "Al", "N", "Al", "N", "Al", "N", "Al", "N", "Al", "N", "Al", "N"], "positions_A": [[0.009, 1.85, 1.301], [0.125, 1.922, 3.47], [1.629, 0.939, 4.003], [1.72, 0.966, 0.509], [0.05, 1.833, 6.659], [-0.001, 1.821, 8.774], [1.614, 0.907, 9.206], [1.754, 0.856, 5.891], [-1.614, 4.586, 1.371], [-1.599, 4.587, 3.526], [0.012, 3.693, 4.078], [-0.025, 3.708, 0.419], [-1.575, 4.604, 6.581], [-1.602, 4.602, 8.51], [-0.013, 3.692, 9.158], [0.016, 3.816, 5.956], [3.161, 1.853, 1.224], [3.048, 1.931, 3.179], [4.719, 0.939, 4.03], [4.633, 0.986, 0.528], [3.177, 1.831, 6.654], [3.162, 1.834, 8.541], [4.733, 0.914, 9.197], [4.655, 0.846, 6.135], [1.605, 4.571, 1.31], [1.595, 4.445, 3.44], [3.168, 3.646, 4.045], [3.195, 3.531, 0.451], [1.594, 4.579, 6.652], [1.594, 4.582, 8.562], [3.185, 3.658, 9.139], [3.186, 3.655, 5.988], [0.009, 1.85, 11.867], [0.125, 1.922, 14.036], [1.629, 0.939, 14.569], [1.72, 0.966, 11.075], [-1.614, 4.586, 11.937], [-1.599, 4.587, 14.092], [0.012, 3.693, 14.644], [-0.025, 3.708, 10.985], [3.161, 1.853, 11.79], [3.048, 1.931, 13.745], [4.719, 0.939, 14.596], [4.633, 0.986, 11.094], [1.605, 4.571, 11.876], [1.595, 4.445, 14.006], [3.168, 3.646, 14.611], [3.195, 3.531, 11.017], [0.0, 1.837, 17.046], [0.0, 1.837, 18.95], [1.589, 0.92, 19.504], [1.591, 0.918, 16.496], [0.0, 1.837, 21.96], [0.0, 1.837, 23.87], [1.591, 0.919, 24.419], [1.588, 0.92, 21.405], [-1.586, 4.596, 17.057], [-1.588, 4.595, 18.959], [0.0, 3.672, 19.504], [0.0, 3.675, 16.496], [-1.589, 4.594, 21.948], [-1.556, 4.613, 23.849], [0.0, 3.674, 24.419], [0.0, 3.671, 21.405], [3.182, 1.831, 17.057], [3.182, 1.833, 18.959], [4.775, 0.92, 19.504], [4.773, 0.918, 16.496], [3.182, 1.835, 21.948], [3.182, 1.796, 23.849], [4.773, 0.919, 24.419], [4.776, 0.92, 21.405], [1.586, 4.596, 17.057], [1.588, 4.595, 18.959], [3.182, 3.674, 19.499], [3.182, 3.674, 16.553], [1.589, 4.594, 21.948], [1.556, 4.613, 23.849], [3.182, 3.674, 24.42], [3.182, 3.674, 21.406], [0.0, 1.837, 26.877], [0.0, 1.837, 28.78], [1.589, 0.92, 29.335], [1.591, 0.918, 26.327], [-1.586, 4.596, 26.888], [-1.588, 4.595, 28.789], [0.0, 3.672, 29.335], [0.0, 3.675, 26.327], [3.182, 1.831, 26.888], [3.182, 1.833, 28.789], [4.775, 0.92, 29.335], [4.773, 0.918, 26.327], [1.586, 4.596, 26.888], [1.588, 4.595, 28.789], [3.182, 3.674, 29.33], [3.182, 3.674, 26.384]]}, "superlattice_after_relaxing": {"cell_A": [[6.364, 0.0, 0.0], [-3.182, 5.511, 0.0], [0.0, 0.0, 30.595]], "symbols": ["In", "N", "Al", "N", "In", "N", "Al", "N", "In", "N", "Al", "N", "Al", "N", "Al", "N", "Al", "N", "In", "N", "Al", "N", "Al", "N", "In", "N", "Al", "N", "Al", "N", "Al", "N", "In", "N", "Al", "N", "In", "N", "Al", "N", "Al", "N", "In", "N", "In", "N", "Al", "N", "Al", "N", "Al", "N", "Al", "N", "Al", "N", "Al", "N", "Al", "N", "Al", "N", "Al", "N", "Al", "N", "Al", "N", "Al", "N", "Al", "N", "Al", "N", "Al", "N", "Al", "N", "Ga", "N", "Al", "N", "Al", "N", "Al", "N", "Al", "N", "Al", "N", "Al", "N", "Al", "N", "Al", "N"], "positions_A": [[0.016, 1.843, 1.404], [0.123, 1.916, 3.564], [1.63, 0.93, 4.054], [1.712, 0.979, 0.582], [0.05, 1.832, 6.668], [-0.004, 1.821, 8.789], [1.613, 0.907, 9.198], [1.757, 0.852, 5.94], [-1.603, 4.589, 1.412], [-1.599, 4.583, 3.581], [0.008, 3.694, 4.126], [-0.018, 3.674, 0.497], [-1.578, 4.602, 6.603], [-1.607, 4.603, 8.529], [-0.017, 3.694, 9.148], [0.014, 3.819, 6.004], [3.16, 1.852, 1.292], [3.041, 1.925, 3.246], [4.71, 0.931, 4.069], [4.647, 0.997, 0.623], [3.178, 1.833, 6.675], [3.159, 1.838, 8.56], [4.729, 0.914, 9.187], [4.654, 0.845, 6.179], [1.598, 4.572, 1.363], [1.591, 4.439, 3.501], [3.166, 3.644, 4.084], [3.193, 3.529, 0.559], [1.595, 4.578, 6.671], [1.594, 4.582, 8.582], [3.183, 3.659, 9.141], [3.185, 3.654, 6.027], [0.005, 1.85, 11.805], [0.121, 1.925, 13.963], [1.604, 0.957, 14.534], [1.724, 0.966, 11.065], [-1.613, 4.594, 11.92], [-1.595, 4.599, 14.082], [0.007, 3.672, 14.596], [-0.031, 3.718, 10.975], [3.156, 1.854, 11.771], [3.039, 1.931, 13.728], [4.729, 0.954, 14.537], [4.622, 0.985, 11.086], [1.598, 4.574, 11.851], [1.583, 4.452, 13.99], [3.165, 3.651, 14.547], [3.194, 3.534, 11.024], [0.025, 1.845, 17.075], [0.02, 1.842, 18.952], [1.592, 0.915, 19.516], [1.613, 0.935, 16.448], [-0.0, 1.837, 21.946], [0.0, 1.839, 23.836], [1.591, 0.92, 24.396], [1.591, 0.915, 21.392], [-1.589, 4.596, 17.02], [-1.591, 4.596, 18.919], [0.001, 3.675, 19.503], [0.007, 3.672, 16.487], [-1.584, 4.593, 21.953], [-1.552, 4.612, 23.829], [0.003, 3.672, 24.408], [-0.001, 3.674, 21.383], [3.174, 1.844, 17.101], [3.173, 1.845, 18.971], [4.781, 0.918, 19.483], [4.774, 0.921, 16.661], [3.188, 1.832, 21.937], [3.184, 1.795, 23.818], [4.776, 0.918, 24.397], [4.779, 0.919, 21.373], [1.599, 4.572, 17.075], [1.599, 4.577, 18.955], [3.189, 3.678, 19.519], [3.183, 3.652, 16.455], [1.589, 4.596, 21.938], [1.554, 4.613, 23.818], [3.181, 3.674, 24.401], [3.189, 3.677, 21.398], [-0.002, 1.829, 26.855], [-0.004, 1.823, 28.744], [1.604, 0.923, 29.3], [1.589, 0.92, 26.28], [-1.591, 4.601, 26.856], [-1.599, 4.602, 28.735], [-0.007, 3.674, 29.261], [0.002, 3.673, 26.3], [3.183, 1.828, 26.845], [3.182, 1.83, 28.715], [4.755, 0.931, 29.321], [4.775, 0.917, 26.28], [1.59, 4.602, 26.867], [1.596, 4.605, 28.753], [3.186, 3.657, 29.284], [3.18, 3.675, 26.34]]}, "run_times": ["r²SCAN+rVV10 relaxation of the 32-atom cell in our DFT code (32 atoms): 37 s on 16 vCPUs (Intel Xeon).", "HSE06 levels of the 32-atom cell in our DFT code (32 atoms): 17 s on 16 vCPUs (AMD EPYC).", "r²SCAN+rVV10 relaxation of a random cell of 256 atoms in our DFT code, 12 runs (256 atoms): 102 to 631 s each on 32 vCPUs (AMD EPYC, Intel Xeon).", "HSE06 levels of a random cell of 256 atoms in our DFT code, 6 runs (256 atoms): 110 to 306 s each on 32 vCPUs (AMD EPYC, Intel Xeon).", "HSE06 levels of a random cell of 256 atoms in our DFT code, 6 runs (256 atoms): 15 to 17 s each on one H100."]}